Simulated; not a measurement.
{"film": "amorphous Ga–Zn oxide (Ga:Zn = 1:2)", "defect": "two H in an oxygen vacancy", "method": "Plane-wave PAW DFT in VASP 6.6.1, with the potentials In_d, Ga_d_GW, Zn, O and H, at 450 eV, in a periodic amorphous cell of about 72 metal atoms, made self-consistent at the one k-point (¼, ¼, ¼). Each run begins with a rough one in PBEsol, which in a charged cell gives a BRMIX warning, as it starts from neutral atoms. Every run is a single point at a structure that r²SCAN relaxed in our DFT code, in a cell that a learned potential had quenched. A defect's structure is a minimum from a search about one site. It needn't be the lowest there, nor its charge the stable one. The cell has one defect for about 100 O, and a uniform background cancels any charge. Its O are matched to the perfect film's by the least movement, which also names any vacant site, and a distance from the defect is from the nearest of that site and its H. r²SCAN and LAK are meta-GGAs, and HSE06 is a screened hybrid. A quadrupole coupling, as NMR sees it, is C_Q = eQV_zz/h, where V_zz is the largest principal value in size of the electric field gradient at the nucleus, with the atoms at rest and no spin. η is that tensor's asymmetry, from 0 to 1, and near 1 the sign of C_Q means little. Q is 2.85783 for ²H, −25.58 for ¹⁷O, 772 for ¹¹⁵In, 107 for ⁷¹Ga and 122 for ⁶⁷Zn, in mb (Pyykkö, Mol. Phys. 116, 1328, 2018), the last good to 8%. The cores are frozen, so their polarisation is left out. The atoms described are any H, any hydroxyl's O, the nearest metal to any H on metal and, where electrons are trapped, the nearby metal or pair of metals whose spheres gain most s electrons in r²SCAN. Beside an H, those must also match the metals that hold the electrons in our DFT code. If that leaves no O or no metal, the most changed one is added, which is that within 4 Å whose 1s level the defect moves most, up or down. In, Ga and Zn count as bonded to O within 2.65, 2.35 and 2.5 Å, and to H within 2.45, 2.2 and 2.25, and H to O within 1.3.", "film's_making": "The film is modelled by 7 cubic, periodic and stoichiometric cells of 156 atoms, with no surface and no hydrogen of their own. A learned potential cooled each from a melt, at 30 K/ps from 1,900 to 700 K, at no pressure. Most compositions were cooled more slowly, but those like this one then tend to crystallise. 1 more of this film's cells was dropped for beginning to crystallise. r²SCAN relaxed the cells to zero pressure, though a cube keeps a shear stress of about 1 GPa, and aged them: it put a vacancy (neutral, and +2) or a proton at each O, or a hydride beside each metal atom, relaxed, undid that and relaxed again, and kept any form that was over 0.04 eV lower with no O–O or metal–metal bond. A wider search can still find lower ones. A sputtered or ALD film isn't made so, and its structure may differ.", "known_errors": "Against PySCF's r²SCAN with all electrons in 11 small molecules, the gradients at In, Ga and Zn were on average 10 to 12% too small with the usual potentials, and 2 to 4% with semicore ones, which free the next s and p shells. With either they were about 4% too small at O, and 3% too large at H. In four cells of amorphous InGaZnO₄, semicore potentials raised In's by 10%, Ga's by 9% and Zn's by 4%. No value here is corrected for that. In five defects' cells with the usual potentials, a cutoff of 600 eV or four k-points moved an element's in r²SCAN by under 1% on average. No larger cell was tried, and no second code has repeated a film.", "lab_check": "Against seven measured couplings of Zn, Ga and O in crystalline oxides and hydroxides, r²SCAN's median miss was 20%, which misses our bar of 15%, LAK's 20% and HSE06's 18%. r²SCAN's were 20 to 26% too small at three Ga, 43% at the one Zn, and up to 17% too large at three O. With semicore potentials, which we tried afterwards, its median miss was 18%. We found none at In or H, or in a film.", "series": "Quadrupole couplings: pairs of H in oxygen vacancies in amorphous Ga–Zn oxide (Ga:Zn = 1:2)", "cell": {"name": "cell 7, site 107", "atoms_with_no_defect": "Ga24 Zn48 O84", "side_Å": 12.62, "film's_density_g/cm³": 5.14}, "charge": "0", "hydrogen_is": "two H on metals", "metals_about_the_vacant_site_in_the_perfect_film": "GaZn3", "atoms_within_4_Å_of_the_defect_or_described_below,_by_their_numbers_in_this_cell,_xyz_in_Å": "the vacant site: 0.12 0.22 -0.31; H 155: 0.00 0.00 0.00; H 156: 2.18 0.81 -1.64; Zn 57: 2.13 0.91 -0.11; Ga 7: -1.44 0.51 0.54; Zn 55: 1.02 -1.66 0.28; O 124: 1.76 1.11 1.77; O 90: -2.24 -0.97 1.34; O 102: 0.51 -2.43 -1.28; O 137: 1.59 3.21 -0.28; O 149: -2.59 0.74 -0.94; O 129: 2.85 -1.08 0.40; O 126: -1.26 2.20 1.33; O 93: 4.98 -0.18 -1.89; Zn 35: 3.91 -0.60 -3.63; Zn 36: -1.72 0.74 -2.71; Zn 58: 0.45 3.38 -1.77; O 117: 0.66 -2.25 2.06; Zn 42: 0.66 2.75 1.54; O 125: 4.56 2.87 -0.91; O 81: -0.37 -0.50 -3.43; Zn 65: 5.19 1.11 -0.48; Zn 68: 4.15 -1.69 -0.96; Zn 41: 1.43 -0.57 2.89; O 134: 2.45 0.04 -4.84; Ga 6: -0.63 -2.12 -2.66; O 107: 3.51 -2.26 -2.63; O 132: -0.81 2.50 -2.86; Zn 32: -3.17 -1.66 -0.40; Ga 1: 3.23 4.04 -0.40; Zn 60: -1.34 -2.64 2.33; O 135: -2.34 -2.20 -2.04; Ga 23: 0.67 -0.43 -4.96; O 120: 2.56 2.95 -4.93", "about_this_form": ["The film doesn't go back once this defect is undone, so its changes include a lasting rearrangement."], "nuclei": [{"nucleus": "²H of atom 155", "is": "an H on metal", "neighbours_(and_how_many_O_each_metal_has)": "Ga at 1.62 Å (3 O), Zn at 1.97 Å (3 O); nearest O at 2.73 and 2.78 Å", "C_Q_MHz": {"r²SCAN": 0.069, "LAK": 0.071, "HSE06": 0.07}, "η": {"r²SCAN": 0.18, "LAK": 0.18, "HSE06": 0.19}}, {"nucleus": "²H of atom 156", "is": "an H on metal", "neighbours_(and_how_many_O_each_metal_has)": "Zn at 1.53 Å (3 O); nearest O at 2.81 and 2.86 Å", "C_Q_MHz": {"r²SCAN": 0.071, "LAK": 0.074, "HSE06": 0.072}, "η": {"r²SCAN": 0.04, "LAK": 0.04, "HSE06": 0.04}}, {"nucleus": "¹⁷O of atom 132", "is": "the most changed O within 4 Å", "neighbours_(and_how_many_O_each_metal_has)": "Zn at 1.89 Å (4 O), Zn at 1.93 Å (4 O), Zn at 1.98 Å (4 O), Zn at 2.07 Å (4 O)", "from_the_defect_Å": 3.54, "in_the_perfect_film": "Zn at 1.85 Å (4 O), Zn at 1.88 Å (4 O), Zn at 1.89 Å (4 O)", "moved_from_there_Å": 1.06, "in_the_perfect_film_in_r²SCAN": {"C_Q_MHz": 3.88, "η": 0.29}, "C_Q_MHz": {"r²SCAN": 1.89, "LAK": 1.86, "HSE06": 1.9}, "η": {"r²SCAN": 0.73, "LAK": 0.72, "HSE06": 0.75}}, {"nucleus": "⁷¹Ga of atom 7", "is": "the nearest metal to an H on metal", "neighbours": "O at 1.86, 1.88 and 1.89 Å; H at 1.62 Å; nearest metal Zn at 2.93 Å", "from_the_defect_Å": 1.62, "in_the_perfect_film": "O at 1.85, 1.86, 1.86 and 1.89 Å; nearest metal Zn at 2.82 Å", "moved_from_there_Å": 0.08, "in_the_perfect_film_in_r²SCAN": {"C_Q_MHz": -10.4, "η": 0.94}, "C_Q_MHz": {"r²SCAN": 11.7, "LAK": 11.6, "HSE06": 11.9}, "η": {"r²SCAN": 0.47, "LAK": 0.48, "HSE06": 0.54}}, {"nucleus": "⁶⁷Zn of atom 57", "is": "the nearest metal to an H on metal", "neighbours": "O at 1.93, 2.18 and 2.36 Å; H at 1.53 Å; nearest metal Zn at 2.83 Å", "from_the_defect_Å": 1.53, "in_the_perfect_film": "O at 1.92, 1.94, 2.01 and 2.10 Å; nearest metal Zn at 2.82 Å", "moved_from_there_Å": 0.57, "in_the_perfect_film_in_r²SCAN": {"C_Q_MHz": 18.5, "η": 0.94}, "C_Q_MHz": {"r²SCAN": -52.5, "LAK": -52.6, "HSE06": -54.7}, "η": {"r²SCAN": 0.79, "LAK": 0.8, "HSE06": 0.75}}], "other_atoms_within_4_Å": {"columns": "the atom (and its neighbours), its distance from the defect in Å, C_Q in MHz in the perfect film in r²SCAN, the same here in r²SCAN, LAK and HSE06, and η here in r²SCAN", "rows": ["Zn 55 (3 O and 1 H, was 4 O) 1.97 21.0 40.5 40.8 40.9 0.63", "O 124 (Zn4) 2.73 1.28 -2.41 -2.30 -2.52 0.47", "O 90 (GaZn3) 2.78 3.16 3.18 3.05 3.29 0.80", "O 102 (GaZn2) 2.79 5.44 5.63 5.21 5.83 0.40", "O 137 (GaZn3, was GaZn2) 2.82 5.69 4.84 4.55 4.97 0.50", "O 149 (Ga2Zn) 2.84 4.31 5.17 5.00 5.32 0.15", "O 129 (GaZn3) 2.86 -2.32 -2.90 -2.74 -3.04 0.77", "O 126 (GaZn3) 2.87 -2.75 -2.97 -2.87 -3.11 0.82", "O 93 (Zn4) 2.99 1.71 1.31 1.18 1.38 0.51", "Zn 35 (4 O) 2.99 30.6 28.1 28.7 28.4 0.36", "Zn 36 (4 O) 3.07 21.3 12.6 12.9 12.9 0.66", "Zn 58 (4 O) 3.10 29.7 -32.9 -33.0 -34.7 0.59", "O 117 (GaZn3) 3.12 -2.08 -1.91 1.77 -2.03 0.97", "Zn 42 (4 O) 3.17 26.4 -20.4 -20.6 -21.2 0.65", "O 125 (Ga2Zn) 3.23 5.07 5.32 4.87 5.56 0.66", "O 81 (Ga2Zn) 3.24 5.36 5.74 5.30 5.95 0.46", "Zn 65 (4 O) 3.24 41.0 37.9 38.5 38.2 0.17", "Zn 68 (4 O) 3.26 20.1 24.0 24.1 24.6 0.80", "Zn 41 (4 O) 3.27 20.7 -19.0 -19.1 -19.7 0.76", "O 134 (Ga2Zn) 3.30 6.18 6.10 5.64 6.29 0.14", "Ga 6 (4 O) 3.41 17.8 16.2 16.2 16.7 0.03", "O 107 (GaZn2) 3.49 4.13 4.03 3.76 4.18 0.22", "Zn 32 (4 O) 3.60 -16.8 -17.0 -17.4 -17.7 0.34", "Ga 1 (4 O) 3.62 10.9 11.2 11.2 11.8 0.51", "Zn 60 (4 O, was 5 O) 3.77 -13.9 -16.4 -16.6 -17.2 0.80", "O 135 (GaZn2) 3.81 -3.75 4.22 3.89 4.41 0.87", "Ga 23 (4 O) 3.85 -7.2 9.4 9.4 9.6 0.67", "O 120 (GaZn2) 3.94 3.67 4.14 3.74 4.32 0.46"]}, "run_times": ["r²SCAN ground state, with core levels and field gradients, in VASP, 2 runs (156 to 157 atoms): 470 to 497 s each on 16 vCPUs (AMD EPYC).", "LAK ground state, with core levels and field gradients, in VASP (157 atoms): 671 s on 16 vCPUs (AMD EPYC).", "HSE06 ground state, with core levels and field gradients, in VASP (157 atoms): 3,327 s on 16 vCPUs (AMD EPYC)."]}